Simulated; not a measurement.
{"formula": "SrLaAgS3", "space_group": "C2/m", "property": "Bader charges", "method": {"name": "r²SCAN+rVV10, with Bader's analysis of the density", "program": "our DFT code", "known_error": "In our tests on over 100 crystals, our DFT code's and VASP's mean charges of an element differed by 0.01 e in the median, and by about 0.3 e at most, in perchlorates, where our DFT code's match a calculation with all the electrons."}, "notes": ["Sites are numbered by element in the order of the structure's list, and are given only where an element's atoms differ by 0.05 e or more.", "A Bader charge is not an oxidation state: in a salt it's usually smaller, and in an alloy it also counts how the atoms share the space.", "Our own script averages the atoms' charges, and gives any maximum of the density on a bond between two like atoms of a non-metal or metalloid to those atoms.", "The remaining notes are on the crystal's structure and ground state.", "r²SCAN+rVV10 puts Cu's and Ag's filled d levels too high, so such a compound's gap is typically 0.6 to 1.1 eV too narrow, and can close."], "values": {"mean_charges_e": {"Ag": 0.35, "Sr": 1.55, "La": 1.89, "S": -1.27}, "charges_of_unlike_sites_e": {"S1": -1.24, "S2": -1.06, "S3": -1.35, "S4": -1.3}, "mean_basin_volumes_Å3": {"Ag": 21.3, "Sr": 19.2, "La": 20.5, "S": 29.2}}, "structure": {"cell": {"a": 17.888, "b": 4.085, "c": 8.396, "beta": 104.45}, "sites": [["Ag", "4i", 0.0204, 0, 0.7096], ["Sr", "4i", 0.3707, 0, 0.9302], ["La", "4i", 0.3358, 0, 0.407], ["S", "2a", 0, 0, 0], ["S", "2d", 0, 0.5, 0.5], ["S", "4i", 0.1703, 0, 0.3518], ["S", "4i", 0.177, 0, 0.8358]], "relaxed_in": "r²SCAN+rVV10", "starting_structure": "a calculated one, made by putting other elements into a structure from the Materials Project or the Crystallography Open Database and relaxing it with the learned potential PET-OMat"}, "ground_state": {"method": "r²SCAN+rVV10", "program": "our DFT code", "energy_above_hull_meV_per_atom": 49, "magnetic_order": "none"}, "run_times": {"this_property": ["Our DFT code, r²SCAN+rVV10 single point with Bader charges (12 atoms, 135 k-points): 14 s on 16 vCPUs (AMD EPYC)."]}}